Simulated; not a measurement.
{"formula": "NaSi2N3", "space_group": "Cmc2_1", "property": "Bader charges", "method": {"name": "r²SCAN, with Bader's analysis of the density", "program": "our DFT code", "known_error": "In our tests on over 100 crystals, our DFT code's and VASP's mean charges of an element differed by 0.01 e in the median, and by about 0.3 e at most, in perchlorates, where our DFT code's match a calculation with all the electrons."}, "notes": ["A Bader charge is not an oxidation state: in a salt it's usually smaller, and in an alloy it also counts how the atoms share the space.", "Our own script averages the atoms' charges, and gives any maximum of the density on a bond between two like atoms of a non-metal or metalloid to those atoms.", "The remaining notes are on the crystal's structure and ground state.", "The gap in r²SCAN is typically 20 to 30% too narrow, by our tests."], "structure": {"cell": {"a": 9.453, "b": 5.489, "c": 4.875}, "sites": [["Na", "4a", 0, 0.1638, 0], ["Si", "8b", 0.1708, 0.3462, 0.4728], ["N", "4a", 0, 0.2735, 0.5152], ["N", "8b", 0.2192, 0.3747, 0.1253]], "relaxed_in": "r²SCAN", "starting_structure": "a calculated one from the Materials Project"}, "values": {"mean_charges_e": {"Na": 0.85, "Si": 3.19, "N": -2.41}, "mean_basin_volumes_Å3": {"Na": 7.8, "Si": 3.2, "N": 16.4}}, "ground_state": {"method": "r²SCAN", "program": "our DFT code", "energy_above_hull_meV_per_atom": 0, "magnetic_order": "none"}, "run_times": {"this_property": ["Our DFT code, r²SCAN single point with Bader charges (12 atoms, 300 k-points): 22 s on 4 vCPUs (AMD EPYC)."]}}